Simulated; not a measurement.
{"series": "O in place of N, in a stack of amorphous HfO₂ between TiN(001) electrodes with 5.2 more O per nm², by its depth", "what_changes": "its depth", "about": "These values are gathered from the members' own records, and the series may have further members that aren't given here. A pair of members is compared in the methods that have both. The methods disagree on it if two put it in opposite orders, each by more than any stated margin, and it's otherwise too close to tell if one is within that margin. Signs are counted likewise. A percentage is null where the mean size is within the margin. Agreement between methods doesn't show that they're right.", "quantities": [{"quantity": "the formation energy at the electrode's Fermi level, with atoms from their elements, in eV", "methods_and_checks": ["Plane-wave PAW DFT, with waves that fade out about a cutoff of 510 eV and end at 561, a shifted 2×2×1 k-mesh and 0.2 eV of Gaussian smearing, extrapolated to none. The meta-GGA r²SCAN relaxed all the atoms, and so did the screened hybrid HSE06 for a defect that was put over 3.5 Å into the oxide. The other values, with the meta-GGA LAK's and the GGA PBEsol's, are single points on r²SCAN's structures. Each functional's last run had a search for lower electronic states, and a free spin unless a note says otherwise. A hybrid gives the oxide the widest gap of these, and is the least suited to the metal. Against 10 measured barriers for electrons, in stacks with stoichiometric interfaces, HSE06 was 1.34 eV off on average (42% of their size), mostly too low. That failed our check, as it did no better between like cases than predicting no change. Against 8 measured barriers for electrons, in stacks with oxidised interfaces, HSE06 was 0.80 eV off on average (25% of their size), mostly too low. That failed our check, as it did no better between like cases than predicting no change. A defect's shift of the barrier had the measured sign in 9 of 9 cases in HSE06, as a median over sites, though 7 of those medians were under 0.1 eV. No formation energy or size of a shift was checked. The members also differ in their sites' own bonding. The cell is neutral, so any charge on the defect comes from the electrodes, whose Fermi level sets it. Every value is for this cell's 8.6 × 10¹³ defects per cm², with no correction to a lone defect. Inside the oxide that density favours smaller charges, lowers a positive defect's levels and raises a negative one's. No value has vibrations or temperature. In r²SCAN this glass's bands lie about 0.3 eV higher in its middle than near its faces, which a charged defect feels, and which the given edges average out. "], "members": [{"member": "4.3 Å inside the electrode from interface 1, where N69 had six Ti", "HSE06": -1.49, "LAK": -1.62, "r²SCAN": -1.61, "PBEsol": -1.49}, {"member": "in the electrode's outer plane at interface 1, where N114 had five Ti and one Hf", "HSE06": -2.29, "LAK": -2.47, "r²SCAN": -2.39, "PBEsol": -2.29}], "agreement": {"margin": 0.05, "all methods": {"on_each_member's_sign": {"agree": 2, "disagree": 0}, "on_each_pair's_order": {"agree": 1, "disagree": 0}}, "LAK against HSE06": {"on_each_member's_sign": {"agree": 2, "disagree": 0}, "on_each_pair's_order": {"agree": 1, "disagree": 0}, "mean_difference": -0.155, "mean_absolute_difference_as_percent_of_the_mean_size": 8.2, "mean_absolute_difference_in_changes_between_members_as_percent_of_their_mean_size": 6.3}, "r²SCAN against HSE06": {"on_each_member's_sign": {"agree": 2, "disagree": 0}, "on_each_pair's_order": {"agree": 1, "disagree": 0}, "mean_difference": -0.11, "mean_absolute_difference_as_percent_of_the_mean_size": 5.8, "mean_absolute_difference_in_changes_between_members_as_percent_of_their_mean_size": 2.5}, "PBEsol against HSE06": {"on_each_member's_sign": {"agree": 2, "disagree": 0}, "on_each_pair's_order": {"agree": 1, "disagree": 0}, "mean_difference": 0.0, "mean_absolute_difference_as_percent_of_the_mean_size": 0.0, "mean_absolute_difference_in_changes_between_members_as_percent_of_their_mean_size": 0.0}}}, {"quantity": "the shift of the electron barrier at the nearer interface, in eV", "methods_and_checks": ["Plane-wave PAW DFT, with waves that fade out about a cutoff of 510 eV and end at 561, a shifted 2×2×1 k-mesh and 0.2 eV of Gaussian smearing, extrapolated to none. The meta-GGA r²SCAN relaxed all the atoms, and so did the screened hybrid HSE06 for a defect that was put over 3.5 Å into the oxide. The other values, with the meta-GGA LAK's and the GGA PBEsol's, are single points on r²SCAN's structures. Each functional's last run had a search for lower electronic states, and a free spin unless a note says otherwise. A hybrid gives the oxide the widest gap of these, and is the least suited to the metal. Against 10 measured barriers for electrons, in stacks with stoichiometric interfaces, HSE06 was 1.34 eV off on average (42% of their size), mostly too low. That failed our check, as it did no better between like cases than predicting no change. Against 8 measured barriers for electrons, in stacks with oxidised interfaces, HSE06 was 0.80 eV off on average (25% of their size), mostly too low. That failed our check, as it did no better between like cases than predicting no change. A defect's shift of the barrier had the measured sign in 9 of 9 cases in HSE06, as a median over sites, though 7 of those medians were under 0.1 eV. No formation energy or size of a shift was checked. The members also differ in their sites' own bonding. The cell is neutral, so any charge on the defect comes from the electrodes, whose Fermi level sets it. Every value is for this cell's 8.6 × 10¹³ defects per cm², with no correction to a lone defect. Inside the oxide that density favours smaller charges, lowers a positive defect's levels and raises a negative one's. No value has vibrations or temperature. In r²SCAN this glass's bands lie about 0.3 eV higher in its middle than near its faces, which a charged defect feels, and which the given edges average out. "], "members": [{"member": "4.3 Å inside the electrode from interface 1, where N69 had six Ti", "HSE06": -0.02, "LAK": -0.02, "r²SCAN": -0.02, "PBEsol": -0.02}, {"member": "in the electrode's outer plane at interface 1, where N114 had five Ti and one Hf", "HSE06": -0.09, "LAK": -0.09, "r²SCAN": -0.09, "PBEsol": -0.08}], "agreement": {"margin": 0.02, "all methods": {"on_each_member's_sign": {"agree": 1, "disagree": 0, "too_close_to_tell": 1}, "on_each_pair's_order": {"agree": 1, "disagree": 0}}, "LAK against HSE06": {"on_each_member's_sign": {"agree": 1, "disagree": 0, "too_close_to_tell": 1}, "on_each_pair's_order": {"agree": 1, "disagree": 0}, "mean_difference": 0.0, "mean_absolute_difference_as_percent_of_the_mean_size": 0.0, "mean_absolute_difference_in_changes_between_members_as_percent_of_their_mean_size": 0.0}, "r²SCAN against HSE06": {"on_each_member's_sign": {"agree": 1, "disagree": 0, "too_close_to_tell": 1}, "on_each_pair's_order": {"agree": 1, "disagree": 0}, "mean_difference": 0.0, "mean_absolute_difference_as_percent_of_the_mean_size": 0.0, "mean_absolute_difference_in_changes_between_members_as_percent_of_their_mean_size": 0.0}, "PBEsol against HSE06": {"on_each_member's_sign": {"agree": 1, "disagree": 0, "too_close_to_tell": 1}, "on_each_pair's_order": {"agree": 1, "disagree": 0}, "mean_difference": 0.005, "mean_absolute_difference_as_percent_of_the_mean_size": 9.1, "mean_absolute_difference_in_changes_between_members_as_percent_of_their_mean_size": 14.3}}}]}